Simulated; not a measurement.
{"formula": "Co2Ir3Pt2", "space_group": "Cmmm", "property": "electric field gradients and quadrupole couplings", "method": {"name": "r²SCAN", "program": "dft", "known_error": "In our tests on 74 crystals, none a known magnet or with a U, 83 quadrupole couplings lay typically 10% from the measured ones, but small ones can be far off, and in four salts with nearly degenerate d orbitals Fe's Mössbauer splittings were mostly 1.6 to 3 times too large."}, "notes": ["Spin–orbit coupling is left out, which can move the gradients at and beside Ir and Pt. In our tests it moved some heavy elements' by next to nothing, and Bi's in Bi₂Se₃ by over half.", "The gradients are those of the magnetic state, whose order, uneven filling of the orbitals or slight distortion can give a site a gradient or an asymmetry that the structure's symmetry forbids. An NQR line leaves out the hyperfine field of that order, which would split it.", "The remaining notes are on the crystal's structure and ground state.", "r²SCAN puts the magnetic metals Cr, Fe and Co too low in energy beside many of their compounds, so one that has been made can seem unstable, most of all where that element is among its competing phases.", "r²SCAN can give a metal moments that are too large, or that the real one lacks, and can choose the wrong order."], "caution": "Some of these results are doubtful; see the notes after them.", "values": {"sites": null}, "structure": {"cell": {"a": 2.693, "b": 26.785, "c": 2.693}, "sites": [["Co", "4i", 0, 0.139, 0], ["Ir", "2a", 0, 0, 0], ["Ir", "4j", 0, 0.4284, 0.5], ["Pt", "4j", 0, 0.2942, 0.5]], "relaxed_in": "r²SCAN", "starting_structure": "a calculated one from the Alexandria database"}, "ground_state": {"method": "r²SCAN", "program": "dft", "energy_above_hull_meV_per_atom": 81, "magnetic_order": "antiferromagnetic", "kind_of_order_is_decided_in_this_method": false}, "notes_on_the_results": {"notes": ["The gradients are for atoms at rest. Vzz is the tensor's principal value of largest size, in 10²¹ V/m², and η its asymmetry. C_Q is the size of eQVzz/h, for ¹⁹¹Ir, which has spin 3/2 and Q = +816 mb (Stone, IAEA, INDC(NDS)-0833, 2021). A site's number counts its element's sites in the structure's order. None is given as a value, since a gradient at Ir didn't settle.", "The gradient at Ir1 didn't settle, since its Vzz of about +0.24 changes by 0.19 on a coarser mesh of k-points.", "At Ir2, Vzz = +5.38 along b and η = 0.05, so ¹⁹¹Ir has C_Q = 106 MHz and its NQR line at 53.1 MHz.", "By Löwdin's projections, Ir2's d orbitals hold 7.94 electrons, and dxy + dx²−y² − (dxz + dyz)/2 − dz² is −0.04, with z along the axis of Vzz. These counts move charge from anions to cations, so they compare only between sites with like neighbours, and to about 0.03 electron. A positive imbalance makes Vzz more positive, but uneven p orbitals, which aren't counted, often outweigh it.", "Vzz at other sites: Co −4.34, Pt −7.53 (with η = 0.92, so of unsure sign).", "At another element's site that isn't called unsure, a coarser mesh of k-points may change the gradient by up to a quarter, or by 0.04 × 10²¹ V/m² where it is small.", "The remaining notes are on the crystal's structure and ground state.", "The magnetic order is undecided, since the lowest states are too close to rank with confidence."]}, "run_times": {"this_property": ["r²SCAN single point with electric field gradients, 2 runs (14 atoms, spin-polarised, 800 eV cutoff): 4.1 min (450 k-points) and 5.5 min (988 k-points) on 16 vCPUs (AMD EPYC).", "r²SCAN single point (14 atoms, 432 k-points, spin-polarised): 56 s on 16 vCPUs (AMD EPYC).", "Together these used 2.8 vCPU-hours."]}}